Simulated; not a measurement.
{"molecule": "NEt", "what": "The cross section and rate for the ionisation of ethylnitrene by electrons, with its polarisability, in the gas", "formula": "C2H5N", "smiles": "CC[N]", "about": "Each species is calculated as one molecule in vacuum, in its lowest form found. Molecules are chosen to fill series, and some have never been made.", "method": {"structure": "The lowest form found of the neutral, a triplet, from starts that the learned potential OrbMol-v2 proposed. It was relaxed in ωB97X-D3(BJ), in PySCF.", "cross_section": "The binary-encounter-Bethe (BEB) model of Kim and Rudd (Phys. Rev. A 50, 3954), a formula with no fitted constant, on the binding and kinetic energies of Hartree–Fock orbitals from PySCF 2.15.1. Those are in def2-TZVP. The level with the largest share (93%) of the orbital that ωB97X-D3(BJ)'s ion lacks is moved to ωB97M-V's vertical ionisation energy, as is any that lies above that, and the others keep Hartree–Fock's energies, which are often too deep. The rates depend strongly on those levels, so they're rougher than the peak. It's the total over all the ions that a collision gives, but leaves out excitation followed by autoionisation. Orbitals of like energies are listed together.", "on_G₀W₀'s_levels": "The same sum, on ωB97X-D3(BJ)'s orbitals in that basis, with their binding energies from PySCF's G₀W₀ (density-fitted, by analytic continuation), and with no level moved. Each estimates a band of the photoelectron spectrum, without spin–orbit coupling, though beyond about 20 eV a real band often breaks up into satellites. Levels that DFT puts deeper than 40 eV only keep DFT's energies, and are marked so. A level's make-up is Löwdin's, in the free atoms' orbitals. Each spin has levels of its own, which only roughly stand for the ion's multiplets.", "dipole_and_polarisability": "ωB97M-V without its VV10 term, in PySCF, with all electrons in x2c-TZVPPall and diffuse functions. The polarisability is the electronic part alone, from the dipole in small static fields."}, "checks_against_measurements": ["On 13 measured peak cross sections of main-group molecules (etchants, CO2 and halides of Si, Ga, Ge and Sn), BEB on Hartree–Fock's levels is off by a mean of 1.54 Å² (20.6%), and it misses the limits that were set beforehand (20% in values, 50% in their differences, and 85% of those with the right sign). Its mean signed error is -9.8%, and its largest is 3.71 Å². Its differences between related molecules are 38% off, and 10 of the 11 that are clearly not zero have the right sign. On those 13, BEB on G₀W₀'s levels is off by 22.7%, and misses the limits too. On 7 more (alcohols, oxides of nitrogen and C2H2), which are too few to judge, the two are off by 12.5% and 20.6%, or 16.1% and 19.5% with a rough value for SiMe4.", "The rates, and the cross sections away from the peak, aren't checked.", "On 240 measured photoelectron bands up to 20 eV, of 50 small closed-shell molecules with no metal (matched in order), G₀W₀ is off by a mean of 0.24 eV (1.6%) and at most 1.0 eV, which passes the limit of 3% that was set beforehand. On 58 measured first bands of closed shells, many with heavy atoms, G₀W₀ is off by a mean of 0.15 eV (1.3%) and at most 0.5 eV, which passes the limit of 3% that was set beforehand. Radicals' aren't checked.", "On 16 measured polarisabilities (of hydrides, halides, three metallocenes and OsO4), ωB97M-V is off by a mean of 0.31 Å³ (3.6%), which passes the limit of 6% that was set beforehand, as do its trends. It had no case like this one, so this counts as unchecked."], "vertical_ionisation_energy_eV": {"ωB97M-V": 10.51, "PBE0-D3(BJ)": 10.6, "r²SCAN-D4": 10.56, "B2GP-PLYP-D3(BJ)": 10.65, "CCSD(T)": 10.61}, "Hartree–Fock_orbitals_[binding_eV,kinetic_eV,electrons]": [[12.3, 42.0, 1, "moved to the ionisation energy"], [12.4, 46.2, 1, "moved to the ionisation energy"], [12.7, 43.9, 1], [13.9, 28.4, 1], [14.1, 39.2, 1], [14.4, 31.7, 1], [14.9, 32.6, 1], [15.5, 36.5, 1], [15.6, 30.5, 1], [17.0, 24.6, 1], [17.1, 35.5, 1], [18.1, 28.9, 1], [20.4, 40.3, 1], [22.3, 37.8, 1], [25.2, 39.8, 1], [27.0, 39.9, 1], [29.9, 40.8, 1], [33.3, 53.3, 1], [306.0, 435.9, 4], [423.9, 602.2, 2]], "BEB_cross_section_Å²": {"12 eV": 0.144, "15 eV": 0.578, "20 eV": 1.98, "30 eV": 4.29, "50 eV": 6.39, "70 eV": 6.93, "100 eV": 6.87, "200 eV": 5.55, "500 eV": 3.3, "1000 eV": 2.01}, "its_peak": {"eV": 80, "Å²": 6.98}, "BEB_rate_coefficient_for_Maxwellian_electrons_m³_per_s": {"kT = 2 eV": {"value": 9.6e-17, "with_the_methods'_highest_and_lowest_ionisation_energies": [9e-17, 9.6e-17]}, "kT = 3 eV": {"value": 9.2e-16, "with_the_methods'_highest_and_lowest_ionisation_energies": [8.9e-16, 9.2e-16]}, "kT = 5 eV": {"value": 7e-15, "with_the_methods'_highest_and_lowest_ionisation_energies": [6.9e-15, 7e-15]}, "kT = 10 eV": {"value": 4.2e-14, "with_the_methods'_highest_and_lowest_ionisation_energies": [4.1e-14, 4.2e-14]}}, "on_G₀W₀'s_levels": {"G₀W₀_levels_[binding_eV,kinetic_eV,electrons,make-up]": [[10.9, 48.3, 2, "74% N 2p"], [12.1, 45.6, 1, "56% N 2p"], [13.2, 43.5, 1, "48% N 2p, 27% C 2p"], [13.5, 29.0, 1, "53% C 2p, 43% H 1s"], [14.0, 31.4, 2, "58% C 2p, 30% H 1s"], [14.5, 34.2, 1, "56% C 2p, 21% H 1s"], [14.9, 31.4, 1, "58% C 2p, 25% H 1s"], [15.7, 33.3, 1, "53% C 2p, 20% N 2p"], [16.2, 25.1, 1, "64% C 2p, 28% H 1s"], [16.8, 26.7, 1, "58% C 2p, 25% H 1s"], [19.1, 40.1, 1, "35% C 2p, 25% H 1s"], [20.2, 39.1, 1, "30% H 1s, 26% C 2p"], [23.0, 41.4, 1, "36% C 2s, 25% H 1s"], [23.8, 41.8, 1, "41% C 2s, 25% H 1s"], [26.6, 43.3, 1, "45% C 2s, 24% N 2s"], [28.1, 50.3, 1, "44% N 2s, 30% C 2s"], [280.1, 435.5, 4, "99% C 1s", "DFT's"], [392.8, 601.5, 2, "100% N 1s", "DFT's"]], "BEB_cross_section_Å²": {"12 eV": 0.0885, "15 eV": 0.617, "20 eV": 2.21, "30 eV": 4.73, "50 eV": 6.93, "70 eV": 7.47, "100 eV": 7.36, "200 eV": 5.92, "500 eV": 3.5, "1000 eV": 2.13}, "its_peak": {"eV": 78, "Å²": 7.5}, "BEB_rate_coefficient_for_Maxwellian_electrons_m³_per_s": {"kT = 2 eV": 9.2e-17, "kT = 3 eV": 9.6e-16, "kT = 5 eV": 7.7e-15, "kT = 10 eV": 4.6e-14}, "agreement": "Its first level, at 10.91 eV, is 4% above ωB97M-V's vertical ionisation energy. Its peak is 8% above that on Hartree–Fock's levels, and its rate at kT = 3 eV is 5% above theirs."}, "in_ωB97M-V": {"dipole_moment_D": 2.26, "mean_polarisability_Å³": 5.12}, "atoms_in_ωB97X-D3(BJ)_Å": "C 0.000 0.000 0.000; C 1.528 0.070 -0.136; N 1.979 -0.485 -1.357; H -0.312 0.438 0.951; H -0.482 0.549 -0.811; H -0.340 -1.036 -0.034; H 2.011 -0.468 0.696; H 1.869 1.117 -0.078", "run_times": ["ωB97X-D3(BJ) relaxations of a neutral species, with its vibrations, and its single points in four functionals and with spin–orbit coupling, and its ions at that structure, its Hartree–Fock orbitals and its dipole in small fields, in PySCF (8 atoms): 377 s on 4 vCPUs (AMD EPYC).", "ωB97X-D3(BJ) single points of a neutral and its cation, with the neutral's Hartree–Fock orbitals and G0W0 levels, in PySCF (8 atoms): 27 s on 4 vCPUs (AMD EPYC)."]}